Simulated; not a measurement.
{"formula": "Cs2ZnSn3Se8", "space_group": "P2_12_12_1", "property": "the gap and the moments in a hybrid functional", "method": {"name": "a hybrid functional, starting from the crystal as relaxed in r²SCAN+rVV10", "program": "dft", "settings": {"hybrid": "B3LYP"}, "run_in": "B3LYP", "as_run": ["The DFT code calculated the crystal as relaxed in r²SCAN+rVV10, with no atom moved, in B3LYP, which has 20% exact exchange at every range, with parameters fitted to molecules."], "in_general": "Bands and any moments are made self-consistent in the hybrid from the ground state's magnetic order, with atoms held and without spin–orbit coupling. The less a crystal screens, the more exact exchange it needs. In our tests against 125 nonmagnetic solids' measured gaps, HSE06 was mostly nearer where PBE0 gave under 5 eV, which averaged 0.5 too wide. PBE0 was nearer above. Beyond 6.5 eV both fell short. The DFT code gives the levels and the moments, and our own scripts find the band edges among them."}, "notes": ["The DFT code calculated the crystal as relaxed in r²SCAN+rVV10, with no atom moved, in B3LYP, which has 20% exact exchange at every range, with parameters fitted to molecules."], "structure": {"cell": {"a": 7.833, "b": 12.569, "c": 18.417}, "sites": [["Cs", "4a", 0.2215, 0.1821, 0.1565], ["Cs", "4a", 0.2492, 0.1228, 0.5523], ["Zn", "4a", 0.0129, 1.0004, 0.3454], ["Sn", "4a", 0.002, 0.4875, 0.651], ["Sn", "4a", 0.224, 0.429, 0.9853], ["Sn", "4a", 0.2419, 0.4444, 0.3201], ["Se", "4a", 0.0085, 0.121, 0.9564], ["Se", "4a", 0.012, 0.1213, 0.7421], ["Se", "4a", 0.0341, 0.8904, 0.2342], ["Se", "4a", 0.0405, 0.8777, 0.4496], ["Se", "4a", 0.232, 0.622, 0.1564], ["Se", "4a", 0.2292, 0.3577, 0.8545], ["Se", "4a", 0.2397, 0.6273, 0.9516], ["Se", "4a", 0.2469, 0.1319, 0.3507]], "relaxed_in": "r²SCAN+rVV10", "starting_structure": "a measured one from the Crystallography Open Database"}, "values": {"band_gap_by_B3LYP_in_eV": 2.31}, "notes_on_the_results": {"notes": ["Band gap (B3LYP): 2.31 eV, direct, at Γ. r²SCAN+rVV10's own gap is 1.51 eV, and direct."]}, "run_times": {"this_calculation": ["B3LYP single point (56 atoms, 4 k-points): 2.1 min on 32 vCPUs (AMD EPYC)."]}}